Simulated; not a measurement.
{"formula": "Ba4GaSbO8", "space_group": "Cmmm", "property": "relaxed structure and formation energy", "method": {"name": "r²SCAN", "program": "dft", "known_error": "On oxides and halides in our tests, it missed measured formation enthalpies by 0.07 eV per atom and volumes by 1% on average. Its competing phases and elements may have used any of our builds. Put on one zero, their energies agreed within 0.13 meV per atom in nine of ten, but about one magnetic run in fifty ended in another state."}, "notes": ["A learned potential took the relaxation's first steps, and DFT finished it. No distortion of lower symmetry was looked for, except any that an order of spins or orbitals brings, so the crystal may be unstable against one.", "The values with spin–orbit coupling rest on a further run, with no atom moved. All the others leave it out.", "The hull is built from a list of measured and predicted phases of these elements, in the same method. Most of those were relaxed by a learned potential and then loosely by DFT, which in a few left the potential's cell as it was.", "A label such as Ba1 counts that element's sites, in the structure's order.", "The formation energy is relative to bcc Ba, α-Ga, rhombohedral Sb and O₂ molecules.", "Our list of phases has no other structure of this formula, so none was compared.", "The gap in r²SCAN is typically 20 to 30% too narrow, by our tests."], "structure": {"cell": {"a": 5.8, "b": 13.136, "c": 5.794}, "sites": [["Ba", "4i", 0, 0.3535, 0], ["Ba", "4j", 0, 0.1435, 0.5], ["Ga", "2a", 0, 0, 0], ["Sb", "2c", 0.5, 0, 0.5], ["O", "4i", 0, 0.1468, 0], ["O", "4j", 0, 0.347, 0.5], ["O", "8o", 0.2566, 0, 0.2563]], "relaxed_in": "r²SCAN", "before_relaxation": {"source": "a calculated one, made by putting other elements into a structure from the Materials Project or the Crystallography Open Database and relaxing it with the learned potential PET-OMat", "space_group": "Cmmm", "cell": {"a": 5.908, "b": 13.202, "c": 5.906}, "sites": [["Ba", "4i", 0, 0.3546, 0], ["Ba", "4j", 0, 0.1428, 0.5], ["Ga", "2a", 0, 0, 0], ["Sb", "2c", 0.5, 0, 0.5], ["O", "4i", 0, 0.1471, 0], ["O", "4j", 0, 0.3457, 0.5], ["O", "8o", 0.2578, 0, 0.2571]]}}, "values": {"formation_energy_eV_per_atom": -2.592, "energy_above_hull_meV_per_atom": 0, "cohesive_energy_eV_per_atom": 5.18, "band_gap_eV": 3.37, "gap_is_direct": true, "least_direct_gap_eV": 3.37, "density_g_per_cm3": 6.54, "volume_Å3_per_atom": 15.77, "magnetic_order": "none", "formation_energy_with_spin_orbit_eV_per_atom": -2.589, "band_gap_with_spin_orbit_eV": 3.37, "least_direct_gap_with_spin_orbit_eV": 3.37, "dimensions_of_bonding": 3, "is_polar": false, "nearest_neighbours_Å": {"Ga–O": 1.93, "Sb–O": 2.0, "Ba–O": 2.67}, "neighbours": {"Ba1 and Ba2": "9 O at 2.67 to 2.90 Å", "Ga": "6 O (2 at 1.93 and 4 at 2.10 Å) [GaO₆ octahedron]", "Sb": "6 O (4 at 2.00 and 2 at 2.01 Å) [SbO₆ octahedron]", "O1": "1 Ga at 1.93 Å and 5 Ba (1 at 2.72 and 4 at 2.90 Å)", "O2": "1 Sb at 2.01 Å and 5 Ba (1 at 2.67 and 4 at 2.90 Å)", "O3": "1 Sb at 2.00 Å, 1 Ga at 2.10 Å (Sb–O–Ga 180°) and 4 Ba (2 at 2.79 and 2 at 2.81 Å)"}, "shortest_distances_of_other_pairs_Å": {"Ba–Ga": 3.46, "Ba–Sb": 3.46, "Ba–Ba": 3.77}, "lowest_mixture_of_other_formulas": [{"formula": "Ba5Sb2O10", "space_group": "Cmc2_1", "share_of_atoms": 0.607, "formation_energy_eV_per_atom": -2.533, "structure_is_by_analogy": true}, {"formula": "Ba4Ga2O7", "space_group": "P2_1/c", "share_of_atoms": 0.279, "formation_energy_eV_per_atom": -2.658, "structure_is_from": "the Materials Project"}, {"formula": "Ba3Ga4O9", "space_group": "P-1", "share_of_atoms": 0.114, "formation_energy_eV_per_atom": -2.528, "structure_is_from": "the Materials Project"}], "energy_above_that_mixture_meV_per_atom": -25}, "notes_on_the_results": {"notes": ["Through its 9 O, Ba1 shares faces with 5 Ba, 2 Ga and 2 Sb, edges with 4 Ba, and corners with 8 Ba and 1 Ga. Through its 9 O, Ba2 shares faces with 5 Ba, 2 Ga and 2 Sb, edges with 4 Ba, and corners with 8 Ba and 1 Sb. Through its 6 O, Ga shares faces with 8 Ba, and corners with 2 Ba and 4 Sb. Through its 6 O, Sb shares faces with 8 Ba, and corners with 2 Ba and 4 Ga.", "The relaxed crystal is itself among the listed phases, one built by analogy with a form of Ba₄InSbO₈.", "No moments survive from a start with parallel spins.", "The band gap is direct, at Γ."]}, "run_times": {"relaxation_and_ground_state": ["The learned potential PET-MAD, first guess at the structure, which DFT may not use (14 atoms): 13 s on 4 vCPUs (Intel Xeon).", "r²SCAN single point, 3 runs (14 atoms): from 7 s (36 k-points) to 18 s (200 k-points) on 4 vCPUs (AMD EPYC), summing to 39 s.", "r²SCAN relaxation (14 atoms, 48 k-points, 6 steps): 12 s on 4 vCPUs (AMD EPYC).", "r²SCAN single point with band energies, 2 runs (14 atoms, 48 k-points): 12 s (bands at 22 k-points) and 13 s (bands at 58 k-points) on 4 vCPUs (AMD EPYC).", "r²SCAN+SOC single point with band energies (14 atoms, 36 k-points, bands at 9 k-points): 9 s on 16 vCPUs (AMD EPYC).", "Together these used 8.3 vCPU-minutes."]}}